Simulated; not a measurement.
{"formula": "Sr2Pt2O7", "space_group": "Fd-3m", "property": "a calculation that gave no result", "of": {"calculation": "the spins' linear response", "settings": {"transition": "Curie", "functional": "r2SCAN"}}, "method": {"name": "the spins' linear response, for the crystal as relaxed in r²SCAN", "program": "dft"}, "notes": ["The remaining notes are on the crystal's structure and ground state.", "Without a U, r²SCAN can turn an insulating oxide or halide with moments into a metal.", "r²SCAN can give a metal moments that are too large, or that the real one lacks, and can choose the wrong order."], "caution": "The crystal's structure or ground state is in some doubt; see the notes after the results.", "structure": {"origin_choice": 2, "cell": {"a": 10.481}, "sites": [["Sr", "16c", 0, 0, 0], ["Pt", "16d", 0.5, 0.5, 0.5], ["O", "8a", 0.125, 0.125, 0.125], ["O", "48f", 0.4268, 0.125, 0.125]], "relaxed_in": "r²SCAN", "starting_structure": "a calculated one from the Alexandria database"}, "ground_state": {"method": "r²SCAN", "program": "dft", "energy_above_hull_meV_per_atom": 64, "magnetic_order": "ferromagnetic"}, "notes_on_the_results": {"notes": ["The calculation in r²SCAN gave no ordering temperature. The response couldn't be completed, as happens where a moment dies on the finer mesh or the state is unstable, so there are no values.", "The remaining notes are on the crystal's structure and ground state.", "A distortion to a lower symmetry shifts atoms by up to 0.08 Å, which is averaged out in the structure that is given.", "Spin–orbit coupling takes the ground state's density of states at the Fermi level from 0.22 to 0.45 per eV per atom."]}, "run_times": {"this_calculation": ["r²SCAN single point (22 atoms, 4×4×4 k-mesh, spin-polarised, light settings): 15 s on 4 vCPUs (AMD EPYC).", "r²SCAN single point with exchange couplings, stopped by an error (22 atoms, 7×7×7 k-mesh, spin-polarised): 13 min on 16 vCPUs (AMD EPYC).", "Together these used 3.6 vCPU-hours."]}}